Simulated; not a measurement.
{"formula": "LaNiRhSbP", "space_group": "P4/nmm", "property": "surface energy and work function", "of": {"face": "(0 0 1)", "terminations": ["half a plane of La, with Rh at 1.36 Å beneath it as cut", "half a plane of La, with Sb at 1.34 Å beneath it as cut"]}, "method": {"name": "r²SCAN on a slab", "program": "dft", "known_error": "In our r²SCAN tests, work functions were 0.2 eV too low on average and up to 0.7 (37 faces of 16 crystals), and five elements' mean surface energies within 21% of measurement; compounds' are untested."}, "notes": ["The slab has no spin, so any moment that Ni would take up at the face is left out.", "The surface stress is rough: in our test on one face of a metal, it went from 0.8 to 1.9 N/m with the mesh and the thickness.", "The cut leaves half of one plane on each side, and a face that ends in a whole plane can have very different values.", "The slab's two sides differ, so its energy and stress are their means, and any pair of numbers is in the order of the terminations.", "The slab is bare and stoichiometric. A learned potential (PET-OMat) chose its cut and starting positions, from which r²SCAN relaxed it, with its middle held. A reconstruction may have been missed, and no other thickness was tried.", "The values leave out spin–orbit coupling."], "structure": {"origin_choice": 2, "cell": {"a": 4.363, "c": 9.882}, "sites": [["La", "2c", 0.25, 0.25, 0.2675], ["Ni", "2a", 0.75, 0.25, 0], ["Rh", "2c", 0.25, 0.25, 0.5947], ["Sb", "2c", 0.25, 0.25, 0.8681], ["P", "2b", 0.75, 0.25, 0.5]], "relaxed_in": "r²SCAN", "starting_structure": "a calculated one from the Open Quantum Materials Database", "slab": {"atoms": 40, "thickness_A": 19.8, "surface_cell": {"a": 6.17, "b": 6.17, "gamma": 90.0}}}, "values": {"mean_surface_energy_J_per_m2": 1.49, "work_function_eV": [2.0, 2.42], "mean_tensile_surface_stress_averaged_over_directions_N_per_m": 0.2, "outer_atoms_move_out_from_slab_middle_A": [{"La": -0.31}, {"La": -0.49}]}, "ground_state": {"method": "r²SCAN", "program": "dft", "energy_above_hull_meV_per_atom": 23, "magnetic_order": "none"}, "notes_on_the_results": {"notes": ["The cut breaks 13.1 La–Rh (3.23 to 3.37 Å), 10.5 La–Ni (3.43 Å), 10.5 La–P (3.17 Å), 10.5 La–Sb (3.36 Å) and 5.3 Rh–Sb (2.70 Å) bonds per nm², for the two new faces together.", "Another cut of this face gives 1.49 J/m², as the mean of its two sides.", "Another cut of this face gives 1.42 J/m², as the mean of its two sides."]}, "run_times": {"this_property": ["The learned potential PET-OMat, first guess at the structure, which DFT may not use (10 atoms): 9 s on 4 vCPUs (AMD EPYC).", "The learned potential PET-OMat, screening and relaxations of candidate slabs, 4 runs (at most 112 atoms): from 41 s (1 face) to 5.8 min (13 faces) on 16 vCPUs, summing to 8.0 min.", "r²SCAN relaxation in a fixed cell, 5 runs (cell with vacuum): from 3.9 min (30 atoms, 36 k-points, 4 steps) to 22 min (40 atoms, 45 k-points, 6 steps) on 16 vCPUs, summing to 60 min.", "r²SCAN single point, 9 runs: from 33 s (10 atoms, 1,170 k-points) to 5.9 min (40 atoms, 91 k-points, cell with vacuum) on 16 vCPUs, summing to 17 min.", "Together these used 23 vCPU-hours.", "These runs were for 5 cuts of its faces together."]}}